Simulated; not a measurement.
{"formula": "Mg3Rh2PdSn3", "space_group": "P-62m", "property": "band gap", "method": {"name": "HSE06, without phonons or spin–orbit coupling", "program": "dft", "known_error": "In our tests HSE06 closed several narrow gaps, of up to 0.3 eV, and an optical one of 0.75 eV. A zero can also be false where the real crystal has a lower symmetry."}, "structure": {"cell": {"a": 7.477, "c": 3.32}, "sites": [["Mg", "3f", 0.2779, 0, 0], ["Rh", "2c", "1/3", "2/3", 0], ["Pd", "1b", 0, 0, 0.5], ["Sn", "3g", 0.6221, 0, 0.5]], "relaxed_in": "r²SCAN", "starting_structure": "a calculated one from the Alexandria database"}, "values": {"band_gap_eV": 0.0, "band_gap_with_spin_orbit_eV": null}, "ground_state": {"method": "r²SCAN", "program": "dft", "energy_above_hull_meV_per_atom": 67, "band_gap_eV": 0.0, "band_gap_with_spin_orbit_eV": 0.0, "magnetic_order": "none"}, "notes_on_the_results": {"notes": ["HSE06 with spin–orbit coupling wasn't run, since so plain a metal would have no gap with it either."]}, "run_times": {"this_property": ["HSE06 single point with band energies (9 atoms, 128 k-points, bands at 5 k-points): 51 s on 16 vCPUs (AMD EPYC)."]}}